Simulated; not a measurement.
{"material": "amorphous Si₂₄Ge₁₆S₄₄Se₁₆", "nominal_atomic_percent": {"Ge": 16.0, "S": 44.0, "Se": 16.0, "Si": 24.0}, "how_its_cells_were_made": "A learned potential (a NEP) cooled 6 melts of about 100 atoms (starting temperature 1200 K) at 0.7 K/ps, under 0.3 GPa, and another, PET-MAD, annealed them. VASP, in r²SCAN+rVV10 without spin, then relaxed each glass's atoms and volume at 0 K. The melts were cooled under a load, which was chosen to bring six trial glasses near their measured densities. So fast a quench leaves more disorder than a real glass has, and the composition may really crystallise or unmix.", "cell": "Number 4 of 6. One cell's values scatter about the glass's.", "atoms_in_the_cell": {"Ge": 16, "S": 44, "Se": 16, "Si": 24}, "structure": {"method": "A learned potential's quench, last relaxed in r²SCAN+rVV10 by our DFT code.", "cubic_cell_side_angstrom": 13.809, "positions_angstrom": {"Ge": [[9.85, 10.48, 6.63], [10.48, 9.65, 11.14], [2.75, 2.08, 5.26], [6.08, 5.93, 3.57], [2.49, 7.07, 10.82], [0.1, 12.26, 0.07], [2.4, 6.25, 5.47], [12.09, 8.29, 0.4], [6.68, 3.56, 2.97], [12.77, 10.34, 1.61], [7.98, 9.14, 10.71], [4.29, 7.73, 4.06], [5.5, 11.23, 3.08], [3.94, 9.14, 10.72], [6.02, 7.72, 11.23], [1.97, 9.21, 0.92]], "S": [[12.63, 9.39, 7.84], [1.17, 7.06, 8.94], [12.45, 5.95, 6.99], [1.13, 12.87, 4.87], [0.5, 9.74, 11.07], [2.86, 12.78, 11.1], [12.35, 0.19, 1.01], [6.6, 13.49, 8.61], [9.64, 12.48, 9.18], [1.19, 1.43, 13.34], [8.91, 3.56, 3.22], [1.17, 6.7, 12.66], [9.49, 4.08, 7.23], [11.31, 4.59, 10.17], [4.27, 6.47, 7.57], [5.99, 6.9, 13.36], [6.93, 5.41, 5.66], [6.42, 9.64, 1.59], [0.47, 5.28, 3.87], [9.88, 5.36, 0.32], [6.33, 12.87, 1.56], [2.82, 4.13, 1.2], [3.44, 13.35, 7.55], [12.01, 7.51, 10.77], [11.9, 1.61, 8.4], [9.01, 1.0, 6.5], [3.42, 0.78, 2.04], [11.2, 6.08, 3.24], [11.85, 2.1, 11.93], [7.89, 6.96, 2.7], [3.73, 4.32, 4.84], [0.82, 2.15, 3.37], [10.46, 11.14, 2.17], [4.26, 1.9, 12.53], [3.78, 9.71, 13.08], [0.54, 12.22, 8.39], [10.57, 8.56, 5.28], [9.8, 7.23, 8.4], [9.43, 13.63, 13.42], [9.53, 0.27, 3.15], [3.45, 7.53, 1.79], [11.7, 2.55, 4.93], [6.32, 2.52, 0.98], [5.17, 3.34, 7.98]], "Se": [[6.07, 1.66, 4.3], [6.75, 5.74, 10.06], [1.59, 1.78, 9.78], [2.62, 10.09, 6.01], [8.65, 2.04, 10.13], [1.03, 3.11, 6.8], [9.95, 8.9, 13.39], [7.17, 11.29, 11.64], [3.18, 4.77, 10.73], [7.17, 9.8, 8.46], [12.51, 12.31, 11.8], [11.54, 12.15, 5.6], [13.07, 4.16, 0.66], [2.85, 11.2, 2.21], [13.7, 9.5, 3.68], [8.08, 11.24, 4.93]], "Si": [[1.63, 10.91, 4.11], [11.36, 7.81, 7.02], [13.48, 8.13, 12.28], [10.81, 5.37, 8.25], [0.92, 4.0, 2.19], [8.6, 0.41, 8.53], [7.59, 11.78, 9.48], [2.09, 13.45, 9.21], [5.59, 0.92, 2.18], [10.36, 13.18, 1.47], [11.44, 0.19, 12.78], [3.02, 2.1, 0.45], [11.72, 5.97, 1.2], [5.03, 8.48, 0.56], [9.92, 12.19, 4.14], [1.89, 12.13, 6.73], [13.52, 8.45, 9.51], [10.86, 2.5, 10.06], [2.5, 1.0, 11.7], [10.64, 2.35, 6.83], [9.33, 5.46, 2.41], [13.68, 3.36, 4.94], [5.1, 4.82, 6.45], [4.78, 5.09, 9.19]]}}, "density": {"method": "The volume that VASP's r²SCAN+rVV10 gave after the learned potential's quench.", "known_error": "It was about 4% under the measured density in 32 chalcogenide glasses and films.", "g_per_cm3": 2.84}, "thermal_conductivity": {"method": "Calculated by the harmonic theory of Allen and Feldman, in r²SCAN+rVV10 without spin, by our plane-wave PAW DFT code. That relaxed the cell's atoms again at its volume, to 0.003 eV/Å, and found its force constants by perturbation theory, at 300 eV and Γ. They were interpolated to 4×4×4 wavevectors, with the long-ranged forces of the Born charges. A mode's diffusivity sums its couplings to the others by the heat flux, and we gave that sum's delta function a Gaussian's standard deviation of 0.65 meV, which is four spacings of the lower half of the modes. The modes have Bose–Einstein statistics, and the structure is frozen at every temperature. Anharmonicity, the long free paths of sound waves, any electrons' heat and a film's interfaces are left out.", "known_error": "It usually reads low, and it failed its check on changes. For about 35 chalcogenide glasses and films at room temperature, it gave a median of about 0.75 of the measured value, and 0.6 to 1.15 for eight in ten. Most bulk selenides read about 0.7, as did Ge₂Sb₂Te₅, the best-measured film, while one laboratory's films and two Te-rich glasses mostly read high. It followed the changes among bulk Ge–Ga–Se glasses, but among like tellurides it did worse than assuming none. Other temperatures are unchecked, and many such glasses soften or crystallise below 600 K.", "at_300_k_w_per_m_k": 0.208, "along_x_y_and_z_at_300_k_w_per_m_k": [0.176, 0.192, 0.256], "by_temperature_w_per_m_k": {"100 K": 0.167, "150 K": 0.187, "200 K": 0.197, "250 K": 0.204, "300 K": 0.208, "400 K": 0.213, "500 K": 0.215, "600 K": 0.217}}, "dielectric_response": {"method": "Perturbation theory in r²SCAN+rVV10 by our DFT code, on one shifted k-point, with the ions' part from the harmonic modes at Γ. One soft mode can dominate that part in a cell.", "known_error": "These weren't checked against measurements, and defect levels in a quenched cell's gap can inflate them. In 99 chalcogenide cells the electronic constant was a median 6% above that of a method in VASP, and the static one 9%.", "electronic_dielectric_constant": 5.52, "static_dielectric_constant": 9.1, "mean_born_charges_e": {"Ge": 1.58, "S": -1.44, "Se": -1.31, "Si": 2.47}}, "run_times": ["r²SCAN+rVV10 relaxation, perturbation theory with a field and Allen–Feldman sums in our DFT code (100 atoms): 470 s on 16 vCPUs (AMD EPYC)."]}